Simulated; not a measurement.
{"material": "amorphous Al₀.₆Ca₀.₄O₀.₇₉N₀.₃₄ on Si", "family": "amorphous insulators on silicon, germanium and other cubic channels", "design": {"channel": "Si", "host": "Al", "guest": "Ca", "share": 0.4, "nitrogen": 0.3}, "what": "one periodic stack of amorphous Al₀.₆Ca₀.₄O₀.₇₉N₀.₃₄ and Si(001), with two interfaces", "formula": "Al39Ca26N27O60Si88", "method": "A stack is periodic, with two abrupt interfaces on Si(001), and has no native oxide, interlayer, hydrogen or fixed charge. The insulator has just enough extra anions to take the electrons of the faces' cut bonds. The insulator was melted and quenched between the faces by the learned potential PET-MAD, with every mass set to 25 u, under restraints that keep the channel whole, its back bonds free of anions, the anions apart and the film unpolarised. Then r²SCAN relaxed it for up to about eight steps at one k-point, with the channel's inner planes held, and lined up the two sides by the potentials at their atoms. The insulator's edges are medians over 6 cells of the glass alone, which PET-MAD quenched and r²SCAN relaxed. They are from PBE0 with 1/ε∞ of exact exchange, in one snapshot of PET-MAD's zero-point and 300 K vibrations. The channel's edges are HSE06's at r²SCAN's lattice, with the valence edge raised as spin–orbit coupling raises r²SCAN's. The code is our DFT code, but for the channel's lattice and spin–orbit shift and the glass's ε∞, which are VASP's.", "check_against_measurements": {"summary": "This method failed its check, against internal photoemission from one group on 12 channels and photoemission from seven groups on silicon. Between channels, a change in the insulator's conduction edge over the channel's valence edge was 0.68 eV off (root mean square), where 0.5 was allowed and predicting no change gives 0.70. A change of insulator was 0.69 eV off for electrons, against 0.64, and 0.87 for holes, against 0.92. Without silica, both were about twice as far off as predicting no change. Against internal photoemission, the conduction edges of insulators other than silica lay 0.5 eV too low on silicon, on average, and 0.5 eV too high on germanium. Barriers for holes were 0.7 eV too high on average, and Al₂O₃'s and HfO₂'s on silicon 0.9 to 2.3 eV too high. Nine of the alloy channels weren't compared, SiGe among them. The channel's gap, which the barrier for electrons subtracts, is unchecked, as are the density, the permittivity and the bonds.", "properties": {}}, "caveats": ["The potential feels no long-range field, and it sets where the ions near the interface end up, and so the interface's dipole. Melting eight pairs again in r²SCAN moved their mean barriers by up to 0.7 eV, and the standard errors leave that out.", "A stack has a gap if r²SCAN gives it over 0.3 eV at its one k-point. The others are averaged in, and the mean is unsound if they are the majority.", "By our own rule, a cell is partly crystallised if its cations' strongest Bragg peak is over half a perfect crystal's. Glassy ones have 0.15 to 0.4 of it, and some lie between.", "The hybrid's gaps of these glasses can miss those of real films by about 2 eV either way. Silica's is 9.9 eV against a measured 8.9 (Afanas'ev and Stesmans, 2000)."], "why_null": "On silicon, melts by this potential put the conduction edges of Al₂O₃, AlN and ZrO₂ 0.9 to 1.7 eV below those from internal photoemission, so such melts' barriers are left null where the cations are mostly Al or mostly Zr.", "against_photoemission": "This very pair wasn't compared. In the check's Al₂O₃ on Si, the insulator's conduction edge over the channel's valence edge is 1.37 eV below the median of 4 series of measurements (whose values span 0.6 eV), and the barrier for holes is 1.87 eV above the median of 6 series of measurements (whose values span 1.0 eV). Nitrogen moves the valence edge, and this design may miss by another amount.", "this_stack": {"electron_barrier_ev": null, "hole_barrier_ev": null, "r2scan_gap_at_one_k_point_ev": 0.22}, "mean_of_all_stacks": {"electron_barrier_ev": null, "hole_barrier_ev": null, "percent_with_a_gap": 60.0}, "partly_crystallised": false, "strongest_bragg_peak_of_the_cations": 0.169, "mean_atom_of_the_channel_faces": {"bonds_to_insulator_anions": 1.875, "bonds_to_insulator_cations": 0.125, "bonds_along_the_face": 0.0, "share_with_under_four_bonds": 0.125}, "largest_force_left_ev_angstrom": 0.174, "quench_ps": 13.8, "structure_from_learned_potential": {"lattice_angstrom": [[10.88, 0.0, 0.0], [0.0, 10.88, 0.0], [0.0, 0.0, 33.834]], "sites_fractional": [["Si", 0.0153, 0.0387, 0.404], ["Si", 0.2224, 0.249, 0.4042], ["Si", 0.9731, 0.493, 0.392], ["Si", 0.2731, 0.7823, 0.4005], ["Si", 0.4781, 0.9938, 0.4034], ["Si", 0.7879, 0.2727, 0.4145], ["Si", 0.5042, 0.5133, 0.3957], ["Si", 0.7337, 0.7253, 0.4006], ["Si", 0.1213, 0.3778, 0.3593], ["Si", 0.3697, 0.1368, 0.3643], ["Si", 0.1187, 0.8836, 0.3636], ["Si", 0.3708, 0.6341, 0.3589], ["Si", 0.6301, 0.3639, 0.3667], ["Si", 0.8743, 0.1387, 0.3641], ["Si", 0.6278, 0.8836, 0.3657], ["Si", 0.8615, 0.6276, 0.3544], ["Si", 0.999, 0.2502, 0.3205], ["Si", 0.2502, 0.0049, 0.3229], ["Si", 0.0014, 0.7538, 0.3213], ["Si", 0.2493, 0.502, 0.3208], ["Si", 0.5017, 0.2501, 0.3234], ["Si", 0.7527, 0.0049, 0.324], ["Si", 0.5055, 0.7579, 0.3218], ["Si", 0.7402, 0.4901, 0.3204], ["Si", 0.125, 0.125, 0.2814], ["Si", 0.375, 0.375, 0.2814], ["Si", 0.125, 0.625, 0.2814], ["Si", 0.375, 0.875, 0.2814], ["Si", 0.625, 0.125, 0.2814], ["Si", 0.875, 0.375, 0.2814], ["Si", 0.625, 0.625, 0.2814], ["Si", 0.875, 0.875, 0.2814], ["Si", 0.0, 0.0, 0.2412], ["Si", 0.25, 0.25, 0.2412], ["Si", 0.0, 0.5, 0.2412], ["Si", 0.25, 0.75, 0.2412], ["Si", 0.5, 0.0, 0.2412], ["Si", 0.75, 0.25, 0.2412], ["Si", 0.5, 0.5, 0.2412], ["Si", 0.75, 0.75, 0.2412], ["Si", 0.125, 0.375, 0.201], ["Si", 0.375, 0.125, 0.201], ["Si", 0.125, 0.875, 0.201], ["Si", 0.375, 0.625, 0.201], ["Si", 0.625, 0.375, 0.201], ["Si", 0.875, 0.125, 0.201], ["Si", 0.625, 0.875, 0.201], ["Si", 0.875, 0.625, 0.201], ["Si", 0.0, 0.25, 0.1608], ["Si", 0.25, 0.0, 0.1608], ["Si", 0.0, 0.75, 0.1608], ["Si", 0.25, 0.5, 0.1608], ["Si", 0.5, 0.25, 0.1608], ["Si", 0.75, 0.0, 0.1608], ["Si", 0.5, 0.75, 0.1608], ["Si", 0.75, 0.5, 0.1608], ["Si", 0.125, 0.125, 0.1206], ["Si", 0.375, 0.375, 0.1206], ["Si", 0.125, 0.625, 0.1206], ["Si", 0.375, 0.875, 0.1206], ["Si", 0.625, 0.125, 0.1206], ["Si", 0.875, 0.375, 0.1206], ["Si", 0.625, 0.625, 0.1206], ["Si", 0.875, 0.875, 0.1206], ["Si", 0.9945, 0.0091, 0.0804], ["Si", 0.2487, 0.2529, 0.0799], ["Si", 0.9977, 0.5013, 0.0803], ["Si", 0.2552, 0.7476, 0.0812], ["Si", 0.5042, 0.998, 0.0794], ["Si", 0.753, 0.2482, 0.0791], ["Si", 0.5, 0.5019, 0.0788], ["Si", 0.7446, 0.7539, 0.0787], ["Si", 0.1292, 0.3817, 0.04], ["Si", 0.377, 0.1301, 0.0399], ["Si", 0.1293, 0.8853, 0.0453], ["Si", 0.3779, 0.6271, 0.0378], ["Si", 0.6348, 0.3844, 0.0384], ["Si", 0.8764, 0.1281, 0.0357], ["Si", 0.6303, 0.8848, 0.0352], ["Si", 0.8683, 0.6247, 0.0395], ["Si", 0.002, 0.2665, 0.9988], ["Si", 0.2948, 0.9586, 0.0094], ["Si", 0.0112, 0.7524, 0.008], ["Si", 0.2157, 0.5389, 0.999], ["Si", 0.5386, 0.2241, 0.0076], ["Si", 0.7285, 0.0398, 0.9899], ["Si", 0.4891, 0.766, 0.9977], ["Si", 0.7879, 0.4692, 0.9945], ["Al", 0.0845, 0.0923, 0.6232], ["Al", 0.9931, 0.1149, 0.5509], ["Ca", 0.9158, 0.8096, 0.5396], ["Al", 0.509, 0.4572, 0.8598], ["O", 0.0228, 0.5774, 0.7398], ["Ca", 0.9304, 0.3586, 0.6424], ["N", 0.9112, 0.1377, 0.7826], ["Ca", 0.3083, 0.7046, 0.8587], ["Al", 0.4472, 0.1112, 0.4892], ["Al", 0.9466, 0.8232, 0.6381], ["Al", 0.2223, 0.4517, 0.8252], ["O", 0.6932, 0.5914, 0.8818], ["O", 0.0187, 0.6652, 0.5043], ["O", 0.6219, 0.0252, 0.8595], ["O", 0.1113, 0.2196, 0.8742], ["O", 0.545, 0.4948, 0.558], ["N", 0.447, 0.4939, 0.4422], ["O", 0.4767, 0.2677, 0.4951], ["Al", 0.8252, 0.7509, 0.7778], ["Ca", 0.3582, 0.8522, 0.4913], ["O", 0.5252, 0.7175, 0.4942], ["Ca", 0.3194, 0.1073, 0.566], ["Ca", 0.805, 0.0499, 0.6698], ["Al", 0.9009, 0.2423, 0.7351], ["O", 0.7941, 0.7191, 0.7257], ["N", 0.7802, 0.2196, 0.4611], ["Ca", 0.6598, 0.329, 0.5112], ["Al", 0.0637, 0.2349, 0.7838], ["O", 0.7798, 0.8156, 0.6437], ["Ca", 0.2373, 0.5701, 0.736], ["Al", 0.4521, 0.3611, 0.7143], ["Al", 0.7533, 0.4017, 0.7082], ["Ca", 0.87, 0.5535, 0.4747], ["N", 0.596, 0.4454, 0.7093], ["Al", 0.6935, 0.7989, 0.6903], ["O", 0.6766, 0.941, 0.7138], ["O", 0.3421, 0.9003, 0.7057], ["Al", 0.6026, 0.6368, 0.5356], ["O", 0.0679, 0.9655, 0.8479], ["Al", 0.1783, 0.3012, 0.6053], ["N", 0.5766, 0.5133, 0.8147], ["Ca", 0.72, 0.1824, 0.9065], ["N", 0.6864, 0.8007, 0.8093], ["Al", 0.9152, 0.6234, 0.7036], ["O", 0.3649, 0.1217, 0.8495], ["Ca", 0.9753, 0.7422, 0.8504], ["Al", 0.2952, 0.4595, 0.9104], ["Al", 0.1751, 0.8691, 0.5899], ["O", 0.8385, 0.8591, 0.8811], ["N", 0.3227, 0.8701, 0.6198], ["N", 0.1553, 0.483, 0.8759], ["O", 0.4092, 0.2054, 0.7073], ["N", 0.3173, 0.5891, 0.5945], ["N", 0.2082, 0.5214, 0.9508], ["O", 0.319, 0.2892, 0.9178], ["Al", 0.689, 0.8716, 0.8612], ["O", 0.7891, 0.9965, 0.9488], ["O", 0.1415, 0.4337, 0.635], ["Ca", 0.1305, 0.8615, 0.6981], ["Al", 0.0024, 0.006, 0.8016], ["O", 0.7423, 0.5077, 0.9509], ["O", 0.5089, 0.0346, 0.7839], ["O", 0.2551, 0.7959, 0.5479], ["O", 0.7449, 0.7053, 0.5505], ["O", 0.5868, 0.8033, 0.8969], ["O", 0.5096, 0.0405, 0.4477], ["Ca", 0.4144, 0.9351, 0.9143], ["Al", 0.3815, 0.468, 0.5622], ["O", 0.5691, 0.6942, 0.964], ["Ca", 0.1393, 0.613, 0.5564], ["Ca", 0.0376, 0.9245, 0.9157], ["O", 0.3826, 0.8784, 0.4135], ["O", 0.0287, 0.5744, 0.428], ["N", 0.2297, 0.1676, 0.6354], ["O", 0.9374, 0.6083, 0.9102], ["Al", 0.9495, 0.4923, 0.7787], ["N", 0.0686, 0.387, 0.8074], ["N", 0.8177, 0.246, 0.6878], ["O", 0.2851, 0.0825, 0.4945], ["O", 0.4439, 0.6418, 0.7459], ["Ca", 0.7873, 0.7762, 0.9399], ["O", 0.0762, 0.2089, 0.961], ["Al", 0.5629, 0.5981, 0.4625], ["N", 0.0048, 0.9751, 0.6512], ["Ca", 0.6475, 0.9119, 0.5435], ["N", 0.1285, 0.1311, 0.4204], ["O", 0.6157, 0.6256, 0.4123], ["O", 0.2257, 0.7478, 0.4453], ["O", 0.2505, 0.686, 0.6748], ["Al", 0.407, 0.2548, 0.8745], ["N", 0.3824, 0.8721, 0.9802], ["N", 0.861, 0.3581, 0.8771], ["N", 0.3585, 0.3893, 0.7605], ["O", 0.488, 0.0269, 0.5313], ["Al", 0.3728, 0.7459, 0.5845], ["N", 0.365, 0.4718, 0.6811], ["O", 0.872, 0.404, 0.4158], ["O", 0.8074, 0.7342, 0.442], ["O", 0.3165, 0.4863, 0.5128], ["Ca", 0.719, 0.0133, 0.776], ["O", 0.1623, 0.1112, 0.7993], ["Ca", 0.3842, 0.0596, 0.6654], ["O", 0.3609, 0.3761, 0.8441], ["O", 0.2197, 0.0455, 0.9092], ["N", 0.0203, 0.2271, 0.5918], ["Al", 0.8835, 0.0986, 0.4822], ["O", 0.3054, 0.3241, 0.5729], ["O", 0.9701, 0.8147, 0.9676], ["Al", 0.5614, 0.6492, 0.913], ["Al", 0.3748, 0.7911, 0.6675], ["Al", 0.0997, 0.5977, 0.9144], ["Al", 0.2694, 0.5456, 0.6449], ["Ca", 0.6559, 0.6573, 0.6174], ["Al", 0.0269, 0.3637, 0.863], ["Al", 0.6946, 0.6295, 0.8266], ["Ca", 0.3617, 0.1832, 0.7734], ["Ca", 0.4894, 0.8452, 0.7522], ["Al", 0.4794, 0.0069, 0.8334], ["N", 0.8576, 0.6089, 0.8073], ["N", 0.8395, 0.3864, 0.7559], ["Al", 0.4408, 0.5213, 0.7823], ["Ca", 0.013, 0.7817, 0.4458], ["O", 0.2916, 0.5857, 0.8052], ["N", 0.2459, 0.3127, 0.4509], ["O", 0.9972, 0.7245, 0.6745], ["N", 0.5409, 0.7278, 0.6739], ["O", 0.1192, 0.0128, 0.5723], ["Al", 0.1799, 0.1993, 0.9222], ["O", 0.0352, 0.7771, 0.5937], ["O", 0.9419, 0.8675, 0.7821], ["Al", 0.1675, 0.1719, 0.4726], ["O", 0.0322, 0.1698, 0.5014], ["N", 0.8557, 0.0239, 0.5316], ["Ca", 0.743, 0.3535, 0.8156], ["O", 0.1388, 0.7459, 0.8952], ["Ca", 0.2207, 0.3005, 0.6915], ["O", 0.5616, 0.3034, 0.8761], ["O", 0.8358, 0.5131, 0.6754], ["O", 0.6733, 0.5277, 0.4927], ["O", 0.8943, 0.3651, 0.9849], ["Ca", 0.2055, 0.547, 0.4585], ["Al", 0.4986, 0.5782, 0.6993], ["Al", 0.8198, 0.4992, 0.9034], ["N", 0.4336, 0.5542, 0.8969], ["Al", 0.3791, 0.3805, 0.4761], ["O", 0.9455, 0.9888, 0.4451], ["O", 0.1151, 0.6477, 0.0054], ["N", 0.6191, 0.1457, 0.9746], ["Al", 0.1883, 0.079, 0.854], ["O", 0.0674, 0.2491, 0.7314], ["O", 0.3895, 0.8848, 0.8485], ["O", 0.5274, 0.7496, 0.5711]]}, "structure_after_r2scan": {"lattice_angstrom": [[10.88, 0.0, 0.0], [0.0, 10.88, 0.0], [0.0, 0.0, 33.834]], "sites_fractional": [["Si", 0.0181, 0.0274, 0.4025], ["Si", 0.2235, 0.2388, 0.404], ["Si", 0.9695, 0.4853, 0.3958], ["Si", 0.2751, 0.7748, 0.4003], ["Si", 0.4793, 0.9853, 0.4023], ["Si", 0.7896, 0.2602, 0.4145], ["Si", 0.5037, 0.5066, 0.3953], ["Si", 0.7322, 0.7189, 0.4016], ["Si", 0.1212, 0.3752, 0.3613], ["Si", 0.371, 0.1308, 0.364], ["Si", 0.1209, 0.8759, 0.3631], ["Si", 0.3726, 0.6288, 0.3584], ["Si", 0.6308, 0.3574, 0.3675], ["Si", 0.8767, 0.1323, 0.3637], ["Si", 0.6291, 0.8778, 0.3654], ["Si", 0.8631, 0.6212, 0.3564], ["Si", 0.999, 0.2498, 0.3209], ["Si", 0.2494, 0.0019, 0.3224], ["Si", 0.9991, 0.7496, 0.3215], ["Si", 0.2468, 0.4994, 0.3209], ["Si", 0.5009, 0.2482, 0.323], ["Si", 0.7522, 0.0025, 0.3235], ["Si", 0.5051, 0.7555, 0.3215], ["Si", 0.7395, 0.4879, 0.3209], ["Si", 0.125, 0.125, 0.2814], ["Si", 0.375, 0.375, 0.2814], ["Si", 0.125, 0.625, 0.2814], ["Si", 0.375, 0.875, 0.2814], ["Si", 0.625, 0.125, 0.2814], ["Si", 0.875, 0.375, 0.2814], ["Si", 0.625, 0.625, 0.2814], ["Si", 0.875, 0.875, 0.2814], ["Si", 0.0, 0.0, 0.2412], ["Si", 0.25, 0.25, 0.2412], ["Si", 0.0, 0.5, 0.2412], ["Si", 0.25, 0.75, 0.2412], ["Si", 0.5, 0.0, 0.2412], ["Si", 0.75, 0.25, 0.2412], ["Si", 0.5, 0.5, 0.2412], ["Si", 0.75, 0.75, 0.2412], ["Si", 0.125, 0.375, 0.201], ["Si", 0.375, 0.125, 0.201], ["Si", 0.125, 0.875, 0.201], ["Si", 0.375, 0.625, 0.201], ["Si", 0.625, 0.375, 0.201], ["Si", 0.875, 0.125, 0.201], ["Si", 0.625, 0.875, 0.201], ["Si", 0.875, 0.625, 0.201], ["Si", 0.0, 0.25, 0.1608], ["Si", 0.25, 0.0, 0.1608], ["Si", 0.0, 0.75, 0.1608], ["Si", 0.25, 0.5, 0.1608], ["Si", 0.5, 0.25, 0.1608], ["Si", 0.75, 0.0, 0.1608], ["Si", 0.5, 0.75, 0.1608], ["Si", 0.75, 0.5, 0.1608], ["Si", 0.125, 0.125, 0.1206], ["Si", 0.375, 0.375, 0.1206], ["Si", 0.125, 0.625, 0.1206], ["Si", 0.375, 0.875, 0.1206], ["Si", 0.625, 0.125, 0.1206], ["Si", 0.875, 0.375, 0.1206], ["Si", 0.625, 0.625, 0.1206], ["Si", 0.875, 0.875, 0.1206], ["Si", 0.9971, 0.0056, 0.0813], ["Si", 0.2505, 0.2499, 0.0805], ["Si", 0.0003, 0.4985, 0.0811], ["Si", 0.257, 0.746, 0.0806], ["Si", 0.5071, 0.9941, 0.079], ["Si", 0.7527, 0.2472, 0.0799], ["Si", 0.5006, 0.5015, 0.0795], ["Si", 0.7467, 0.7512, 0.0787], ["Si", 0.1308, 0.3783, 0.0413], ["Si", 0.3758, 0.1245, 0.0399], ["Si", 0.1261, 0.8808, 0.0446], ["Si", 0.3797, 0.6237, 0.0375], ["Si", 0.6341, 0.3839, 0.0392], ["Si", 0.8757, 0.1232, 0.0383], ["Si", 0.6321, 0.8782, 0.0342], ["Si", 0.8722, 0.6214, 0.0406], ["Si", 0.9999, 0.26, 0.0027], ["Si", 0.2958, 0.9498, 0.0093], ["Si", 0.0137, 0.745, 0.0067], ["Si", 0.2179, 0.5312, 0.0001], ["Si", 0.541, 0.2194, 0.0093], ["Si", 0.734, 0.0338, 0.9925], ["Si", 0.492, 0.7587, 0.9963], ["Si", 0.7918, 0.4649, 0.9973], ["Al", 0.0909, 0.0581, 0.6223], ["Al", 0.9976, 0.0857, 0.55], ["Ca", 0.9267, 0.7954, 0.5466], ["Al", 0.5039, 0.4003, 0.8612], ["O", 0.0314, 0.5493, 0.743], ["Ca", 0.9394, 0.3309, 0.6413], ["N", 0.9053, 0.1135, 0.7838], ["Ca", 0.3458, 0.6598, 0.8542], ["Al", 0.4505, 0.0933, 0.4879], ["Al", 0.9576, 0.7857, 0.6407], ["Al", 0.2235, 0.4121, 0.8289], ["O", 0.7006, 0.5782, 0.8853], ["O", 0.0258, 0.6673, 0.5069], ["O", 0.604, 0.9826, 0.8624], ["O", 0.0989, 0.1913, 0.8781], ["O", 0.551, 0.4631, 0.5568], ["N", 0.4431, 0.4835, 0.4414], ["O", 0.4793, 0.25, 0.4947], ["Al", 0.8201, 0.7178, 0.7804], ["Ca", 0.3556, 0.835, 0.4922], ["O", 0.5309, 0.7043, 0.4959], ["Ca", 0.3238, 0.0767, 0.5649], ["Ca", 0.8185, 0.015, 0.6713], ["Al", 0.9087, 0.2138, 0.7352], ["O", 0.7978, 0.684, 0.728], ["N", 0.7853, 0.2019, 0.4606], ["Ca", 0.6648, 0.3087, 0.5093], ["Al", 0.0608, 0.205, 0.7867], ["O", 0.7907, 0.778, 0.6457], ["Ca", 0.2463, 0.5228, 0.7372], ["Al", 0.4603, 0.3191, 0.7131], ["Al", 0.7627, 0.3701, 0.7072], ["Ca", 0.8615, 0.5668, 0.4825], ["N", 0.6035, 0.4039, 0.7068], ["Al", 0.6981, 0.765, 0.6926], ["O", 0.6893, 0.9116, 0.7131], ["O", 0.3514, 0.8624, 0.7088], ["Al", 0.6085, 0.6071, 0.536], ["O", 0.0386, 0.9425, 0.8531], ["Al", 0.1857, 0.2678, 0.6043], ["N", 0.5812, 0.4684, 0.8191], ["Ca", 0.7019, 0.1467, 0.9079], ["N", 0.6767, 0.7601, 0.8104], ["Al", 0.9215, 0.5906, 0.7064], ["O", 0.3446, 0.0639, 0.8587], ["Ca", 0.972, 0.727, 0.8548], ["Al", 0.297, 0.4207, 0.9143], ["Al", 0.1857, 0.8364, 0.593], ["O", 0.8093, 0.8262, 0.8862], ["N", 0.3333, 0.835, 0.6229], ["N", 0.1605, 0.4469, 0.8791], ["O", 0.4103, 0.1656, 0.7053], ["N", 0.3271, 0.5584, 0.5956], ["N", 0.2154, 0.4971, 0.953], ["O", 0.3097, 0.2498, 0.9219], ["Al", 0.6625, 0.8286, 0.8624], ["O", 0.7958, 0.9976, 0.9506], ["O", 0.1499, 0.3973, 0.6354], ["Ca", 0.1448, 0.822, 0.6991], ["Al", 0.9899, 0.9804, 0.8042], ["O", 0.7533, 0.5062, 0.9531], ["O", 0.5101, 0.0155, 0.7867], ["O", 0.2703, 0.7702, 0.5503], ["O", 0.7596, 0.6698, 0.5448], ["O", 0.531, 0.7537, 0.8876], ["O", 0.5187, 0.0336, 0.4456], ["Ca", 0.3239, 0.859, 0.9119], ["Al", 0.387, 0.4384, 0.5621], ["O", 0.5678, 0.6843, 0.9617], ["Ca", 0.1551, 0.5912, 0.5536], ["Ca", 0.9718, 0.9456, 0.9195], ["O", 0.3822, 0.8728, 0.4144], ["O", 0.0214, 0.5631, 0.4332], ["N", 0.2389, 0.1309, 0.6329], ["O", 0.952, 0.589, 0.9103], ["Al", 0.9546, 0.4654, 0.781], ["N", 0.0684, 0.3563, 0.8104], ["N", 0.8323, 0.216, 0.6872], ["O", 0.289, 0.0617, 0.4929], ["O", 0.4543, 0.5979, 0.7477], ["Ca", 0.7881, 0.7269, 0.9431], ["O", 0.0666, 0.1933, 0.9653], ["Al", 0.5593, 0.5861, 0.4627], ["N", 0.017, 0.9395, 0.6515], ["Ca", 0.6514, 0.8751, 0.5305], ["N", 0.1303, 0.1202, 0.4193], ["O", 0.6125, 0.62, 0.4128], ["O", 0.2274, 0.7332, 0.4444], ["O", 0.2606, 0.6491, 0.6769], ["Al", 0.3934, 0.2042, 0.8787], ["N", 0.3784, 0.8601, 0.9802], ["N", 0.8593, 0.3369, 0.8794], ["N", 0.3771, 0.3423, 0.7607], ["O", 0.4912, 0.9981, 0.5279], ["Al", 0.3868, 0.7153, 0.5866], ["N", 0.3687, 0.433, 0.6824], ["O", 0.8694, 0.3925, 0.4173], ["O", 0.8018, 0.7318, 0.4437], ["O", 0.3181, 0.468, 0.513], ["Ca", 0.7131, 0.9812, 0.7756], ["O", 0.1489, 0.0761, 0.8042], ["Ca", 0.3924, 0.0178, 0.6647], ["O", 0.3551, 0.3221, 0.8455], ["O", 0.1836, 0.013, 0.9149], ["N", 0.0263, 0.1947, 0.5915], ["Al", 0.8873, 0.0798, 0.481], ["O", 0.3103, 0.2941, 0.5712], ["O", 0.9642, 0.8033, 0.9665], ["Al", 0.5552, 0.6131, 0.9129], ["Al", 0.3861, 0.7535, 0.6706], ["Al", 0.1168, 0.5746, 0.9138], ["Al", 0.2773, 0.511, 0.6456], ["Ca", 0.6668, 0.6236, 0.6196], ["Al", 0.0245, 0.3388, 0.8659], ["Al", 0.6957, 0.5919, 0.8295], ["Ca", 0.3553, 0.1409, 0.7702], ["Ca", 0.4707, 0.8031, 0.765], ["Al", 0.4659, 0.9716, 0.8343], ["N", 0.8602, 0.5787, 0.8107], ["N", 0.8484, 0.3608, 0.7553], ["Al", 0.4523, 0.4734, 0.783], ["Ca", 0.0151, 0.7731, 0.448], ["O", 0.3015, 0.5347, 0.8057], ["N", 0.2486, 0.2975, 0.4511], ["O", 0.006, 0.6914, 0.6782], ["N", 0.5498, 0.6886, 0.6747], ["O", 0.1205, 0.975, 0.572], ["Al", 0.166, 0.1714, 0.9262], ["O", 0.0499, 0.7386, 0.5973], ["O", 0.9294, 0.8409, 0.7865], ["Al", 0.1717, 0.1541, 0.4717], ["O", 0.0386, 0.144, 0.5013], ["N", 0.8603, 0.9989, 0.5294], ["Ca", 0.7551, 0.3169, 0.8147], ["O", 0.1782, 0.7149, 0.8943], ["Ca", 0.2262, 0.2609, 0.6898], ["O", 0.5485, 0.2495, 0.8793], ["O", 0.8452, 0.4836, 0.6754], ["O", 0.6673, 0.5074, 0.4911], ["O", 0.8966, 0.3609, 0.9881], ["Ca", 0.2096, 0.5287, 0.4551], ["Al", 0.5064, 0.5387, 0.7001], ["Al", 0.8275, 0.4813, 0.9043], ["N", 0.4415, 0.4985, 0.9], ["Al", 0.3823, 0.3645, 0.476], ["O", 0.9486, 0.9754, 0.4429], ["O", 0.122, 0.6465, 0.0012], ["N", 0.6273, 0.1418, 0.9786], ["Al", 0.1655, 0.0486, 0.8584], ["O", 0.0777, 0.2161, 0.7347], ["O", 0.3762, 0.8409, 0.8278], ["O", 0.5429, 0.7166, 0.573]]}, "definitions": "The barrier for holes is the channel's valence edge less the insulator's, and that for electrons is the insulator's conduction edge less the channel's. By our own rule, the glass's valence edge passes over one filled level for every 20 anions, which in oxides usually puts it 0.2 to 0.7 eV under the highest, and with nitrogen can put it further. Its conduction edge passes over up to as many empty levels that are spread over fewer than ten atoms.", "run_times": ["r²SCAN and HSE06 on the channel's crystal in our DFT code (8 atoms): 26 s on 16 vCPUs (Intel Xeon).", "melt, quench and vibrations of the glass with PET-MAD, 6 runs (128 atoms): 1,989 to 3,092 s each on 4 vCPUs (AMD EPYC, Intel Xeon).", "r²SCAN relaxation of the glass in our DFT code, 6 runs (128 atoms): 128 to 1,227 s each on 16 vCPUs (AMD EPYC, Intel Xeon).", "levels of the glass in our DFT code, once with HSE06 and twice with dielectric-dependent PBE0, 6 runs (128 atoms): 198 to 693 s each on 16 vCPUs (AMD EPYC, Intel Xeon).", "melt and quench of the insulator on the channel with PET-MAD, 10 runs (240 atoms): 596 to 2,521 s each on 16 vCPUs (AMD EPYC, Intel Xeon).", "r²SCAN relaxation of the stack in our DFT code, 10 runs (240 atoms): 106 to 427 s each on 16 vCPUs (AMD EPYC, Intel Xeon)."]}